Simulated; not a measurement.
{"material": "ScNiGa₂ on InP(110)", "family": "metallic compounds on III–V and II–VI semiconductors", "design": {"semiconductor": "InP", "face": "(110)", "contact": "ScNiGa2"}, "name": "ScNiGa₂ on InP(110)", "semiconductor": "InP", "semiconductor_face": "(110)", "contact": "ScNiGa2", "contact_structure": "relaxed from COD 1522446", "contact_space_group": "Cmcm", "spin": "none, so any magnetic order is left out", "terminating_element": null, "segregated_element": null, "method": "Periodic cells of alternating semiconductor and contact, each with two interfaces and its own orientation of the contact, which takes the strain. The learned potential PET-MAD chose each cell's endings and arrangement. Our DFT code then relaxed all but the semiconductor's middle in r²SCAN (PAW, 480 eV). A barrier joins r²SCAN's Fermi level to the bulk's HSE06 band edges through the electrostatic potential in that middle, with spin–orbit coupling in the valence edge. It and the interface energy are means of the cell's two interfaces. The interface energy is against the bulk semiconductor and the strained contact, whose strain energy is the learned potential's, at the chemical potentials given, which are in the middle of any range that is left free, and against the pure element for any added atoms. That with no reservoir has each cell at the potentials that favour it least, of those that the two crystals allow. A relaxation has settled once its forces are under 0.12 eV/Å and the next step promises under 0.03 eV, or once they are under 0.35 eV/Å and two steps have gained under 0.03 eV.", "check_against_measurements": {"summary": "This method failed its comparison with measurements on such contacts. Against 47 published barriers of cleanly laid contacts on III–V crystals, nearly all pure metals and two on an antimony-covered face, it was 0.30 eV off (root mean square), and 0.19 eV too low on average. The difference between two contacts on one crystal was 0.22 eV off, which is worse than the 0.17 eV of predicting none, though the difference between two semiconductors under one metal did beat that. These compounds, the ordered alloys and interface energies are unchecked. So these values are this method's, and aren't known to be a real contact's.", "properties": {}}, "notes": ["every interface is clean and at 0 K; the search lets the outer 3 to 4 Å of each crystal mix, which for a reactive metal can take up most or all of the contact, as that may be only 11 Å thick", "the search is short and can miss the lowest arrangement, and the barriers have no image lowering or band bending", "the k-mesh is shifted to leave out the zone's centre, so states at a band's very edge aren't sampled; a negative barrier means that the Fermi level lies in the band, and its size is rough", "VASP supplied the band edges' small steps from the k-mesh to the true extrema, and the spin–orbit shift"], "caution": "Some of these results are doubtful; see the notes after them.", "electron_barrier_eV": 0.14, "hole_barrier_eV": 1.19, "hse06_band_gap_eV": 1.34, "interface_energy_J_per_m2": 0.35, "interface_energy_with_no_reservoir_J_per_m2": 1.42, "values_are": "means over the cells", "cells_without_a_result": 0, "barrier_standard_error_eV": 0.1, "barrier_standard_error_is": "from the difference between a cell's two interfaces", "chemical_potentials_against_the_elements_eV": {"In": -0.38, "P": -0.38, "Sc": -0.93, "Ni": -0.93, "Ga": -0.46}, "cells": [{"contact_face": "(021)", "contact_strains_percent": [4.6, -1.9], "area_angstrom2": 98.6, "formula": "Ga35In43Ni18P48Sc24", "electron_barrier_eV": 0.09, "hole_barrier_eV": 1.24, "interface_energy_J_per_m2": 0.29, "rough_electron_barriers_at_the_semiconductors_upper_and_lower_faces_from_the_field_in_its_middle_eV": [-0.02, 0.2], "k_mesh": [4, 4, 1], "largest_force_eV_per_angstrom": 0.068, "relaxation_settled": true, "thickest_mixed_layer_angstrom": 1.4, "contact_atoms": 77, "contact_atoms_over_3.6_angstrom_from_the_semiconductors": 41, "structure_from_the_learned_potential": {"lattice_angstrom": [[8.349, 5.904, 0.0], [-8.349, 5.904, 0.0], [1.569, -3.349, 35.967]], "species": ["Ga", "Ga", "Ga", "Ni", "Ga", "Ga", "Ni", "Ga", "Ni", "Ni", "Ga", "Ni", "Ga", "Ni", "Ga", "Ga", "Ga", "In", "Sc", "In", "Sc", "Sc", "Sc", "Sc", "P", "P", "P", "P", "P", "P", "P", "In", "P", "In", "In", "In", "In", "In", "In", "P", "P", "P", "P", "In", "In", "In", "In", "In", "P", "P", "P", "P", "In", "In", "In", "In", "P", "P", "P", "P", "In", "In", "In", "In", "P", "P", "P", "P", "In", "In", "In", "In", "P", "P", "P", "P", "In", "In", "In", "In", "P", "P", "P", "P", "In", "In", "In", "In", "P", "P", "P", "P", "P", "In", "P", "P", "In", "In", "In", "P", "In", "In", "In", "In", "P", "P", "P", "P", "In", "Sc", "P", "P", "P", "Sc", "Sc", "P", "Sc", "Sc", "Sc", "Sc", "Ga", "Ni", "Ni", "Ga", "Ga", "Ga", "Ni", "Ga", "Ga", "Ga", "Ga", "Ga", "Ni", "Ni", "Ni", "Ga", "Ga", "Ga", "Sc", "Sc", "Sc", "Sc", "Sc", "Sc", "Ga", "Ga", "Ga", "Ga", "Ga", "Ga", "Ni", "Ni", "Ni", "Ni", "Ni", "Ni", "Ga", "Ga", "Ga", "Ga", "Ga", "Ga", "Sc", "Sc", "Sc", "Sc", "Sc", "Sc"], "cartesian_positions_angstrom": [[-3.654, 8.556, -14.92], [4.591, 6.644, -14.912], [-3.747, 4.657, -14.866], [-2.313, 2.686, -14.76], [0.223, 2.64, -14.743], [0.218, 6.674, -14.699], [-2.26, 6.583, -14.665], [0.281, 10.567, -14.684], [6.123, 4.679, -14.477], [0.762, 4.646, -13.57], [6.913, 6.781, -13.524], [-7.293, 6.61, -13.382], [-1.436, 8.561, -13.332], [1.005, 8.608, -13.377], [-5.884, 4.563, -13.357], [-1.674, 4.572, -13.326], [2.454, 6.345, -13.266], [2.615, 2.894, -13.099], [4.376, 8.502, -12.443], [4.75, 4.877, -12.183], [-4.118, 6.148, -12.017], [-0.155, 2.772, -11.758], [-0.158, 10.904, -11.726], [-0.093, 6.272, -11.659], [1.931, 7.85, -11.506], [-2.213, 7.617, -11.29], [-6.492, 7.033, -11.259], [6.249, 7.012, -11.158], [-4.143, 4.573, -9.681], [-0.024, 4.461, -9.59], [4.161, 4.461, -9.527], [2.111, 2.975, -9.347], [0.012, 10.349, -9.252], [-2.181, 3.021, -9.267], [2.155, 9.013, -9.208], [-2.103, 8.938, -9.146], [-4.172, 5.846, -7.376], [4.173, 5.858, -7.36], [0.014, 5.857, -7.348], [2.106, 7.346, -7.302], [-6.232, 7.378, -7.296], [6.238, 7.375, -7.281], [-2.085, 7.302, -7.239], [0.01, 0.06, -7.25], [-2.087, 8.855, -5.218], [2.087, 2.952, -5.218], [2.087, 8.855, -5.218], [-2.087, 2.952, -5.218], [-4.174, 4.428, -5.218], [0.0, 10.331, -5.218], [0.0, 4.428, -5.218], [4.174, 4.428, -5.218], [0.0, 0.0, -3.131], [4.174, 5.904, -3.131], [-4.174, 5.904, -3.131], [0.0, 5.904, -3.131], [-2.087, 7.38, -3.131], [-6.262, 7.38, -3.131], [2.087, 7.38, -3.131], [6.262, 7.38, -3.131], [2.087, 2.952, -1.044], [-2.087, 2.952, -1.044], [-2.087, 8.855, -1.044], [2.087, 8.855, -1.044], [0.0, 10.331, -1.044], [4.174, 4.428, -1.044], [-4.174, 4.428, -1.044], [0.0, 4.428, -1.044], [4.174, 5.904, 1.044], [0.0, 5.904, 1.044], [-8.349, 5.904, 1.044], [-4.174, 5.904, 1.044], [-6.262, 7.38, 1.044], [6.262, 7.38, 1.044], [-2.087, 7.38, 1.044], [2.087, 7.38, 1.044], [-2.087, 2.952, 3.131], [2.087, 8.855, 3.131], [2.087, 2.952, 3.131], [-2.087, 8.855, 3.131], [4.174, 4.428, 3.131], [0.0, 4.428, 3.131], [0.0, 10.331, 3.131], [-4.174, 4.428, 3.131], [0.0, 5.904, 5.218], [-4.174, 5.904, 5.218], [4.174, 5.904, 5.218], [0.0, 0.0, 5.218], [6.262, 7.38, 5.218], [2.087, 7.38, 5.218], [-6.262, 7.38, 5.218], [-2.087, 7.38, 5.218], [4.156, 4.35, 7.226], [-2.031, 8.918, 7.236], [-0.04, 4.317, 7.249], [0.044, 10.372, 7.286], [2.066, 2.864, 7.34], [2.107, 8.838, 7.349], [-2.163, 2.868, 7.368], [-4.171, 4.468, 7.383], [-0.098, 5.86, 9.211], [-4.182, 6.182, 9.323], [4.1, 5.616, 9.368], [-8.263, 5.883, 9.441], [-1.939, 7.614, 9.42], [2.032, 7.333, 9.534], [2.044, 1.667, 9.585], [6.102, 7.388, 9.622], [0.091, 9.168, 10.931], [3.958, 8.249, 10.99], [4.347, 3.904, 11.403], [-3.762, 4.785, 11.459], [0.172, 5.082, 11.642], [6.355, 5.558, 11.926], [-1.616, 3.2, 11.941], [0.157, 1.281, 11.979], [-2.171, 7.072, 11.971], [1.965, 3.113, 12.108], [-6.57, 5.286, 12.72], [1.431, 7.123, 12.784], [3.607, 5.312, 13.308], [4.921, 7.29, 13.493], [-3.303, 9.168, 13.512], [-0.836, 9.177, 13.578], [-4.813, 7.236, 13.594], [3.426, 9.137, 13.605], [-3.412, 5.234, 13.625], [-0.951, 5.246, 13.837], [-1.04, 1.311, 13.997], [5.699, 5.241, 14.895], [-2.678, 3.272, 14.955], [-2.628, 7.23, 14.931], [-0.123, 11.098, 14.93], [-0.131, 7.217, 14.939], [-0.173, 3.287, 15.03], [1.346, 5.199, 15.143], [1.322, 9.17, 15.162], [1.343, 1.313, 15.199], [3.363, 7.156, 15.819], [3.414, 3.308, 15.798], [-4.98, 5.23, 15.85], [-1.341, 5.244, 16.671], [-1.337, 1.308, 16.723], [-1.332, 9.167, 16.604], [0.675, 7.195, 17.26], [0.704, 3.285, 17.279], [0.682, 11.137, 17.246], [-3.683, 3.25, 17.456], [4.696, 5.244, 17.436], [-3.666, 7.217, 17.429], [2.167, 9.158, 17.462], [2.196, 5.248, 17.455], [-6.172, 7.206, 17.504], [5.335, 7.212, 18.796], [-3.009, 9.163, 18.743], [-3.028, 5.247, 18.755], [2.838, 7.212, 18.772], [2.833, 3.281, 18.753], [-5.532, 5.21, 18.762], [-1.518, 3.292, 19.006], [6.844, 5.226, 18.939], [-1.541, 7.202, 19.096], [0.54, 5.267, 19.676], [0.512, 1.317, 19.642], [0.511, 9.134, 19.594], [-4.195, 3.302, 20.374], [4.136, 5.197, 20.34], [-4.286, 7.192, 20.334]]}, "structure_relaxed_in_r2scan": {"lattice_angstrom": [[8.349, 5.904, 0.0], [-8.349, 5.904, 0.0], [1.555, -3.355, 35.976]], "species": ["Ga", "Ga", "Ga", "Ni", "Ga", "Ga", "Ni", "Ga", "Ni", "Ni", "Ga", "Ni", "Ga", "Ni", "Ga", "Ga", "Ga", "In", "Sc", "In", "Sc", "Sc", "Sc", "Sc", "P", "P", "P", "P", "P", "P", "P", "In", "P", "In", "In", "In", "In", "In", "In", "P", "P", "P", "P", "In", "In", "In", "In", "In", "P", "P", "P", "P", "In", "In", "In", "In", "P", "P", "P", "P", "In", "In", "In", "In", "P", "P", "P", "P", "In", "In", "In", "In", "P", "P", "P", "P", "In", "In", "In", "In", "P", "P", "P", "P", "In", "In", "In", "In", "P", "P", "P", "P", "P", "In", "P", "P", "In", "In", "In", "P", "In", "In", "In", "In", "P", "P", "P", "P", "In", "Sc", "P", "P", "P", "Sc", "Sc", "P", "Sc", "Sc", "Sc", "Sc", "Ga", "Ni", "Ni", "Ga", "Ga", "Ga", "Ni", "Ga", "Ga", "Ga", "Ga", "Ga", "Ni", "Ni", "Ni", "Ga", "Ga", "Ga", "Sc", "Sc", "Sc", "Sc", "Sc", "Sc", "Ga", "Ga", "Ga", "Ga", "Ga", "Ga", "Ni", "Ni", "Ni", "Ni", "Ni", "Ni", "Ga", "Ga", "Ga", "Ga", "Ga", "Ga", "Sc", "Sc", "Sc", "Sc", "Sc", "Sc"], "cartesian_positions_angstrom": [[-3.637, 8.568, -14.926], [4.598, 6.636, -14.926], [-3.728, 4.673, -14.863], [-2.32, 2.682, -14.777], [0.206, 2.65, -14.769], [0.217, 6.69, -14.698], [-2.243, 6.61, -14.675], [0.302, 10.567, -14.693], [6.162, 4.681, -14.481], [0.74, 4.644, -13.602], [6.922, 6.794, -13.549], [-7.301, 6.63, -13.407], [-1.411, 8.562, -13.32], [1.017, 8.631, -13.374], [-5.875, 4.589, -13.382], [-1.702, 4.581, -13.328], [2.45, 6.334, -13.277], [2.619, 2.906, -13.104], [4.369, 8.488, -12.492], [4.757, 4.865, -12.188], [-4.091, 6.121, -11.97], [-0.182, 2.798, -11.774], [-0.196, 10.97, -11.704], [-0.118, 6.285, -11.687], [1.95, 7.824, -11.514], [-2.228, 7.637, -11.272], [-6.504, 7.015, -11.288], [6.23, 7.034, -11.154], [-4.156, 4.57, -9.652], [-0.023, 4.476, -9.602], [4.14, 4.459, -9.535], [2.091, 2.956, -9.372], [0.0, 10.337, -9.241], [-2.177, 3.02, -9.276], [2.148, 8.986, -9.229], [-2.126, 8.945, -9.136], [-4.174, 5.85, -7.383], [4.169, 5.859, -7.377], [0.02, 5.856, -7.364], [2.106, 7.347, -7.288], [-6.236, 7.385, -7.295], [6.236, 7.378, -7.27], [-2.084, 7.299, -7.228], [0.008, 0.061, -7.265], [-2.087, 8.855, -5.218], [2.087, 2.952, -5.218], [2.087, 8.855, -5.218], [-2.087, 2.952, -5.218], [-4.174, 4.428, -5.218], [0.0, 10.331, -5.218], [0.0, 4.428, -5.218], [4.174, 4.428, -5.218], [0.0, 0.0, -3.131], [4.174, 5.904, -3.131], [-4.174, 5.904, -3.131], [0.0, 5.904, -3.131], [-2.087, 7.38, -3.131], [-6.262, 7.38, -3.131], [2.087, 7.38, -3.131], [6.262, 7.38, -3.131], [2.087, 2.952, -1.044], [-2.087, 2.952, -1.044], [-2.087, 8.855, -1.044], [2.087, 8.855, -1.044], [0.0, 10.331, -1.044], [4.174, 4.428, -1.044], [-4.174, 4.428, -1.044], [0.0, 4.428, -1.044], [4.174, 5.904, 1.044], [0.0, 5.904, 1.044], [-8.349, 5.904, 1.044], [-4.174, 5.904, 1.044], [-6.262, 7.38, 1.044], [6.262, 7.38, 1.044], [-2.087, 7.38, 1.044], [2.087, 7.38, 1.044], [-2.087, 2.952, 3.131], [2.087, 8.855, 3.131], [2.087, 2.952, 3.131], [-2.087, 8.855, 3.131], [4.174, 4.428, 3.131], [0.0, 4.428, 3.131], [0.0, 10.331, 3.131], [-4.174, 4.428, 3.131], [0.0, 5.904, 5.218], [-4.174, 5.904, 5.218], [4.174, 5.904, 5.218], [0.0, 0.0, 5.218], [6.262, 7.38, 5.218], [2.087, 7.38, 5.218], [-6.262, 7.38, 5.218], [-2.087, 7.38, 5.218], [4.156, 4.358, 7.231], [-2.028, 8.929, 7.23], [-0.034, 4.333, 7.254], [0.048, 10.379, 7.281], [2.065, 2.861, 7.364], [2.119, 8.856, 7.348], [-2.149, 2.867, 7.388], [-4.157, 4.476, 7.371], [-0.086, 5.9, 9.213], [-4.163, 6.199, 9.316], [4.138, 5.638, 9.378], [-8.255, 5.848, 9.476], [-1.935, 7.652, 9.416], [2.048, 7.348, 9.504], [2.045, 1.658, 9.605], [6.141, 7.402, 9.645], [0.136, 9.127, 10.936], [3.935, 8.231, 11.014], [4.33, 3.964, 11.415], [-3.782, 4.789, 11.443], [0.122, 5.102, 11.642], [6.377, 5.581, 11.934], [-1.651, 3.194, 11.914], [0.153, 1.319, 12.015], [-2.124, 6.969, 11.935], [1.942, 3.136, 12.063], [-6.515, 5.313, 12.645], [1.431, 7.11, 12.815], [3.605, 5.316, 13.346], [4.908, 7.314, 13.468], [-3.277, 9.186, 13.462], [-0.835, 9.17, 13.592], [-4.797, 7.249, 13.548], [3.395, 9.138, 13.6], [-3.421, 5.208, 13.605], [-0.964, 5.215, 13.862], [-1.079, 1.335, 14.004], [5.709, 5.245, 14.91], [-2.679, 3.262, 14.961], [-2.63, 7.23, 14.902], [-0.119, 11.12, 14.916], [-0.132, 7.198, 14.954], [-0.167, 3.277, 15.04], [1.34, 5.19, 15.147], [1.315, 9.175, 15.154], [1.347, 1.31, 15.205], [3.372, 7.155, 15.809], [3.421, 3.29, 15.759], [-4.997, 5.261, 15.81], [-1.371, 5.255, 16.687], [-1.373, 1.296, 16.736], [-1.348, 9.153, 16.626], [0.673, 7.189, 17.265], [0.7, 3.274, 17.279], [0.683, 11.139, 17.226], [-3.708, 3.263, 17.465], [4.689, 5.235, 17.442], [-3.67, 7.219, 17.418], [2.159, 9.158, 17.444], [2.2, 5.241, 17.437], [-6.165, 7.204, 17.51], [5.329, 7.213, 18.811], [-3.032, 9.16, 18.764], [-3.035, 5.243, 18.769], [2.837, 7.213, 18.761], [2.825, 3.28, 18.754], [-5.533, 5.203, 18.752], [-1.51, 3.291, 19.014], [6.854, 5.215, 18.934], [-1.55, 7.2, 19.113], [0.544, 5.275, 19.672], [0.521, 1.311, 19.654], [0.517, 9.116, 19.583], [-4.202, 3.303, 20.402], [4.13, 5.196, 20.356], [-4.333, 7.185, 20.32]]}}, {"contact_face": "(021)", "contact_strains_percent": [6.5, -3.7], "area_angstrom2": 98.6, "formula": "Ga36In43Ni18P48Sc24", "electron_barrier_eV": 0.17, "hole_barrier_eV": 1.17, "interface_energy_J_per_m2": 0.32, "rough_electron_barriers_at_the_semiconductors_upper_and_lower_faces_from_the_field_in_its_middle_eV": [0.03, 0.3], "k_mesh": [4, 2, 1], "largest_force_eV_per_angstrom": 0.097, "relaxation_settled": true, "thickest_mixed_layer_angstrom": 1.9, "contact_atoms": 78, "contact_atoms_over_3.6_angstrom_from_the_semiconductors": 42, "structure_from_the_learned_potential": {"lattice_angstrom": [[-8.349, 0.0, 0.0], [-4.174, -11.807, 0.0], [1.587, 0.981, 36.279]], "species": ["Ga", "Ga", "Ga", "Ga", "Ga", "Ga", "Ni", "Ni", "Ni", "Ga", "Ni", "Ga", "Ga", "Ga", "Ni", "Ni", "Ga", "Ga", "P", "Sc", "Sc", "Sc", "Sc", "Sc", "Sc", "P", "P", "In", "In", "P", "In", "P", "P", "In", "In", "P", "In", "In", "P", "P", "In", "In", "P", "P", "In", "In", "In", "In", "In", "P", "P", "P", "P", "In", "In", "In", "In", "P", "P", "P", "P", "In", "In", "In", "In", "P", "P", "P", "P", "In", "In", "In", "In", "P", "P", "P", "P", "In", "In", "In", "In", "P", "P", "P", "P", "In", "In", "In", "In", "P", "P", "P", "P", "In", "In", "P", "P", "In", "P", "P", "In", "P", "In", "In", "In", "In", "P", "P", "P", "In", "Sc", "P", "P", "P", "Sc", "P", "Sc", "Sc", "Sc", "Sc", "P", "Ga", "Ga", "Ni", "Ga", "Ni", "Ga", "Ga", "Ga", "Ni", "Ni", "Ni", "Ga", "Ni", "Ga", "Ga", "Ga", "Ga", "Ga", "Sc", "Sc", "Sc", "Sc", "Sc", "Sc", "Ga", "Ga", "Ga", "Ga", "Ga", "Ga", "Ni", "Ni", "Ni", "Ni", "Ni", "Ni", "Ga", "Ga", "Ga", "Ga", "Ga", "Ga", "Sc", "Sc", "Sc", "Sc", "Sc", "Sc"], "cartesian_positions_angstrom": [[-6.12, -2.59, -15.366], [-11.793, -10.278, -15.207], [-4.792, -6.428, -15.083], [-1.776, -3.582, -15.06], [-7.576, -11.375, -14.956], [-8.713, -7.448, -14.884], [-2.774, -8.003, -14.878], [-4.156, -4.102, -14.88], [-5.751, -0.198, -14.849], [-5.491, -10.868, -13.815], [-1.889, -1.383, -13.836], [-9.736, -9.785, -13.759], [-4.174, -1.948, -13.774], [-2.741, -5.983, -13.544], [-8.698, -5.291, -13.544], [-7.376, -9.197, -13.477], [-8.348, -2.812, -13.424], [-6.689, -6.833, -13.291], [-6.432, -1.344, -13.0], [-5.92, -4.13, -12.887], [-4.393, -8.572, -12.716], [-2.506, -3.505, -12.279], [-9.213, -7.651, -12.024], [-8.549, -11.68, -11.832], [-0.034, -0.198, -11.649], [-6.402, -10.154, -11.602], [-10.724, -9.978, -11.485], [-4.314, -5.699, -11.115], [-8.339, -4.724, -11.005], [-4.116, -1.542, -9.703], [-6.235, -3.083, -9.615], [-8.392, -7.224, -9.515], [-8.28, -1.401, -9.389], [-6.363, -8.838, -9.368], [-1.94, -3.031, -9.359], [-4.228, -7.409, -9.256], [-10.434, -8.8, -9.166], [-4.13, -0.173, -7.452], [-6.272, -4.364, -7.346], [-6.3, -10.352, -7.322], [-4.176, -11.795, -7.304], [-8.337, -5.858, -7.27], [-10.366, -10.412, -7.257], [-2.1, -4.434, -7.262], [-4.225, -5.837, -7.227], [-6.262, -2.952, -5.218], [-2.087, -2.952, -5.218], [-6.262, -8.855, -5.218], [-10.436, -8.855, -5.218], [-8.349, -7.38, -5.218], [-4.174, -7.38, -5.218], [-4.174, -1.476, -5.218], [-8.349, -1.476, -5.218], [-4.174, 0.0, -3.131], [0.0, 0.0, -3.131], [-4.174, -5.904, -3.131], [-8.349, -5.904, -3.131], [-6.262, -4.428, -3.131], [-2.087, -4.428, -3.131], [-6.262, -10.331, -3.131], [-10.436, -10.331, -3.131], [-6.262, -8.855, -1.044], [-10.436, -8.855, -1.044], [-2.087, -2.952, -1.044], [-6.262, -2.952, -1.044], [-4.174, -1.476, -1.044], [-8.349, -1.476, -1.044], [-4.174, -7.38, -1.044], [-8.349, -7.38, -1.044], [-4.174, -5.904, 1.044], [-8.349, -5.904, 1.044], [0.0, 0.0, 1.044], [-4.174, 0.0, 1.044], [-6.262, -10.331, 1.044], [-10.436, -10.331, 1.044], [-2.087, -4.428, 1.044], [-6.262, -4.428, 1.044], [-2.087, -2.952, 3.131], [-6.262, -2.952, 3.131], [-10.436, -8.855, 3.131], [-6.262, -8.855, 3.131], [-4.174, -7.38, 3.131], [-8.349, -7.38, 3.131], [-8.349, -1.476, 3.131], [-4.174, -1.476, 3.131], [0.0, 0.0, 5.218], [-4.174, 0.0, 5.218], [-8.349, -5.904, 5.218], [-4.174, -5.904, 5.218], [-2.087, -4.428, 5.218], [-6.262, -4.428, 5.218], [-10.436, -10.331, 5.218], [-6.262, -10.331, 5.218], [-6.302, -2.905, 7.218], [-6.279, -8.859, 7.29], [-8.352, -7.39, 7.302], [-8.385, -1.42, 7.319], [-10.398, -8.88, 7.331], [-4.189, -1.482, 7.318], [-4.156, -7.446, 7.326], [-2.098, -3.004, 7.362], [-6.28, -4.461, 9.168], [-12.382, -11.545, 9.239], [-4.18, -5.838, 9.3], [-4.228, -0.061, 9.409], [-8.337, -5.963, 9.471], [-2.08, -4.434, 9.486], [-6.338, -10.33, 9.507], [-10.293, -10.039, 9.773], [-7.775, -8.656, 10.836], [-6.487, -2.992, 11.227], [-8.484, -1.24, 11.331], [-4.712, -6.845, 11.636], [-4.266, -1.541, 11.652], [-2.0, -3.073, 11.768], [-8.298, -4.629, 12.047], [-10.452, -11.554, 12.144], [-10.713, -7.941, 12.189], [-5.985, -11.164, 12.315], [-7.129, -6.654, 12.866], [-3.881, -10.04, 13.123], [-8.248, -9.543, 13.422], [-7.984, -2.255, 13.538], [-4.032, -5.838, 13.564], [-10.017, -5.407, 13.665], [-5.535, -1.982, 13.696], [-4.94, -8.079, 13.717], [-6.026, -4.315, 13.752], [-3.17, -1.39, 13.902], [-10.419, -9.592, 14.224], [-8.847, -7.32, 14.819], [-1.506, -3.148, 14.839], [-3.855, -3.759, 14.89], [-7.103, -11.085, 14.952], [-9.581, -11.724, 14.977], [-2.85, -7.525, 15.172], [-1.019, -0.799, 15.293], [-8.05, -4.951, 15.295], [-6.783, -8.665, 15.295], [-6.851, -2.351, 16.029], [-4.163, -10.119, 15.892], [-5.492, -6.207, 15.904], [-9.205, -9.389, 16.601], [-2.203, -5.306, 16.682], [-3.606, -1.493, 16.674], [-1.124, -2.86, 17.301], [-6.714, -10.781, 17.318], [-8.135, -6.878, 17.258], [-6.458, -0.007, 17.453], [-3.764, -7.86, 17.558], [-5.042, -3.994, 17.506], [-0.454, -0.511, 17.606], [-6.122, -8.399, 17.608], [-7.456, -4.519, 17.616], [-5.194, -1.84, 18.659], [-10.783, -9.707, 18.733], [-3.768, -5.735, 18.802], [-7.538, -2.364, 18.852], [-4.808, -10.182, 18.869], [-6.164, -6.282, 18.847], [-8.693, -11.287, 19.002], [-10.118, -7.339, 19.015], [-3.1, -3.4, 19.022], [-9.023, -4.886, 19.719], [-2.0, -0.907, 19.65], [-7.689, -8.761, 19.671], [-7.021, -0.05, 20.403], [-4.366, -7.872, 20.435], [-5.708, -4.026, 20.442]]}, "structure_relaxed_in_r2scan": {"lattice_angstrom": [[-8.349, 0.0, 0.0], [-4.174, -11.807, 0.0], [1.551, 0.949, 36.267]], "species": ["Ga", "Ga", "Ga", "Ga", "Ga", "Ga", "Ni", "Ni", "Ni", "Ga", "Ni", "Ga", "Ga", "Ga", "Ni", "Ni", "Ga", "Ga", "P", "Sc", "Sc", "Sc", "Sc", "Sc", "Sc", "P", "P", "In", "In", "P", "In", "P", "P", "In", "In", "P", "In", "In", "P", "P", "In", "In", "P", "P", "In", "In", "In", "In", "In", "P", "P", "P", "P", "In", "In", "In", "In", "P", "P", "P", "P", "In", "In", "In", "In", "P", "P", "P", "P", "In", "In", "In", "In", "P", "P", "P", "P", "In", "In", "In", "In", "P", "P", "P", "P", "In", "In", "In", "In", "P", "P", "P", "P", "In", "In", "P", "P", "In", "P", "P", "In", "P", "In", "In", "In", "In", "P", "P", "P", "In", "Sc", "P", "P", "P", "Sc", "P", "Sc", "Sc", "Sc", "Sc", "P", "Ga", "Ga", "Ni", "Ga", "Ni", "Ga", "Ga", "Ga", "Ni", "Ni", "Ni", "Ga", "Ni", "Ga", "Ga", "Ga", "Ga", "Ga", "Sc", "Sc", "Sc", "Sc", "Sc", "Sc", "Ga", "Ga", "Ga", "Ga", "Ga", "Ga", "Ni", "Ni", "Ni", "Ni", "Ni", "Ni", "Ga", "Ga", "Ga", "Ga", "Ga", "Ga", "Sc", "Sc", "Sc", "Sc", "Sc", "Sc"], "cartesian_positions_angstrom": [[-6.077, -2.592, -15.367], [-11.81, -10.257, -15.173], [-4.776, -6.403, -15.062], [-1.728, -3.56, -15.062], [-7.574, -11.364, -14.978], [-8.719, -7.438, -14.875], [-2.76, -8.004, -14.896], [-4.102, -4.086, -14.876], [-5.747, -0.199, -14.826], [-5.521, -10.86, -13.792], [-1.864, -1.369, -13.837], [-9.742, -9.785, -13.773], [-4.144, -1.928, -13.78], [-2.713, -6.013, -13.54], [-8.7, -5.262, -13.548], [-7.391, -9.207, -13.496], [-8.363, -2.803, -13.352], [-6.696, -6.816, -13.313], [-6.433, -1.358, -13.005], [-5.905, -4.13, -12.9], [-4.388, -8.568, -12.715], [-2.531, -3.527, -12.302], [-9.221, -7.71, -12.012], [-8.544, -11.677, -11.848], [-0.005, -0.182, -11.682], [-6.422, -10.129, -11.608], [-10.726, -9.978, -11.48], [-4.281, -5.726, -11.155], [-8.34, -4.774, -11.001], [-4.14, -1.527, -9.692], [-6.263, -3.074, -9.629], [-8.408, -7.218, -9.5], [-8.291, -1.388, -9.405], [-6.36, -8.824, -9.366], [-1.948, -3.027, -9.401], [-4.236, -7.403, -9.265], [-10.46, -8.802, -9.173], [-4.128, -0.17, -7.463], [-6.285, -4.361, -7.343], [-6.3, -10.354, -7.313], [-4.17, -11.794, -7.323], [-8.352, -5.851, -7.268], [-10.363, -10.406, -7.25], [-2.111, -4.422, -7.27], [-4.233, -5.837, -7.242], [-6.262, -2.952, -5.218], [-2.087, -2.952, -5.218], [-6.262, -8.855, -5.218], [-10.436, -8.855, -5.218], [-8.349, -7.38, -5.218], [-4.174, -7.38, -5.218], [-4.174, -1.476, -5.218], [-8.349, -1.476, -5.218], [-4.174, 0.0, -3.131], [0.0, 0.0, -3.131], [-4.174, -5.904, -3.131], [-8.349, -5.904, -3.131], [-6.262, -4.428, -3.131], [-2.087, -4.428, -3.131], [-6.262, -10.331, -3.131], [-10.436, -10.331, -3.131], [-6.262, -8.855, -1.044], [-10.436, -8.855, -1.044], [-2.087, -2.952, -1.044], [-6.262, -2.952, -1.044], [-4.174, -1.476, -1.044], [-8.349, -1.476, -1.044], [-4.174, -7.38, -1.044], [-8.349, -7.38, -1.044], [-4.174, -5.904, 1.044], [-8.349, -5.904, 1.044], [0.0, 0.0, 1.044], [-4.174, 0.0, 1.044], [-6.262, -10.331, 1.044], [-10.436, -10.331, 1.044], [-2.087, -4.428, 1.044], [-6.262, -4.428, 1.044], [-2.087, -2.952, 3.131], [-6.262, -2.952, 3.131], [-10.436, -8.855, 3.131], [-6.262, -8.855, 3.131], [-4.174, -7.38, 3.131], [-8.349, -7.38, 3.131], [-8.349, -1.476, 3.131], [-4.174, -1.476, 3.131], [0.0, 0.0, 5.218], [-4.174, 0.0, 5.218], [-8.349, -5.904, 5.218], [-4.174, -5.904, 5.218], [-2.087, -4.428, 5.218], [-6.262, -4.428, 5.218], [-10.436, -10.331, 5.218], [-6.262, -10.331, 5.218], [-6.292, -2.891, 7.223], [-6.287, -8.854, 7.295], [-8.352, -7.379, 7.301], [-8.377, -1.414, 7.317], [-10.388, -8.878, 7.338], [-4.178, -1.476, 7.314], [-4.155, -7.443, 7.313], [-2.089, -3.004, 7.386], [-6.279, -4.459, 9.148], [-12.388, -11.523, 9.245], [-4.176, -5.823, 9.289], [-4.248, -0.046, 9.421], [-8.33, -5.953, 9.494], [-2.077, -4.426, 9.512], [-6.344, -10.332, 9.487], [-10.311, -10.012, 9.759], [-7.666, -8.64, 10.881], [-6.505, -2.97, 11.211], [-8.469, -1.216, 11.327], [-4.698, -6.824, 11.637], [-4.284, -1.551, 11.647], [-1.974, -3.043, 11.807], [-8.275, -4.591, 12.065], [-10.423, -11.544, 12.153], [-10.678, -7.935, 12.2], [-5.949, -11.155, 12.366], [-7.114, -6.628, 12.846], [-3.853, -10.018, 13.097], [-8.259, -9.547, 13.422], [-7.987, -2.213, 13.554], [-4.032, -5.807, 13.559], [-10.006, -5.405, 13.654], [-5.55, -1.966, 13.678], [-4.91, -8.057, 13.696], [-6.05, -4.295, 13.75], [-3.188, -1.361, 13.906], [-10.415, -9.602, 14.242], [-8.844, -7.323, 14.808], [-1.524, -3.129, 14.863], [-3.874, -3.732, 14.883], [-7.116, -11.06, 14.976], [-9.564, -11.738, 14.997], [-2.836, -7.536, 15.184], [-1.053, -0.799, 15.302], [-8.058, -4.926, 15.298], [-6.776, -8.653, 15.287], [-6.846, -2.369, 16.026], [-4.203, -10.106, 15.882], [-5.494, -6.216, 15.883], [-9.218, -9.378, 16.618], [-2.216, -5.302, 16.672], [-3.596, -1.492, 16.694], [-1.115, -2.872, 17.306], [-6.737, -10.778, 17.345], [-8.137, -6.869, 17.251], [-6.481, -0.005, 17.451], [-3.783, -7.856, 17.572], [-5.046, -4.009, 17.497], [-0.468, -0.509, 17.593], [-6.137, -8.406, 17.61], [-7.462, -4.539, 17.631], [-5.207, -1.85, 18.663], [-10.77, -9.704, 18.768], [-3.771, -5.734, 18.801], [-7.538, -2.383, 18.852], [-4.796, -10.191, 18.862], [-6.172, -6.291, 18.853], [-8.71, -11.31, 19.009], [-10.132, -7.339, 19.008], [-3.099, -3.405, 19.011], [-9.048, -4.883, 19.726], [-1.983, -0.922, 19.646], [-7.718, -8.771, 19.655], [-7.034, -0.079, 20.42], [-4.408, -7.87, 20.456], [-5.716, -4.049, 20.435]]}}, {"contact_face": "(110)", "contact_strains_percent": [6.3, -6.6], "area_angstrom2": 98.6, "formula": "Ga36In46Ni20P51Sc25", "electron_barrier_eV": 0.17, "hole_barrier_eV": 1.17, "interface_energy_J_per_m2": 0.43, "rough_electron_barriers_at_the_semiconductors_upper_and_lower_faces_from_the_field_in_its_middle_eV": [0.39, -0.06], "k_mesh": [4, 2, 1], "largest_force_eV_per_angstrom": 0.045, "relaxation_settled": true, "thickest_mixed_layer_angstrom": 1.6, "contact_atoms": 81, "contact_atoms_over_3.6_angstrom_from_the_semiconductors": 44, "structure_from_the_learned_potential": {"lattice_angstrom": [[8.349, 0.0, 0.0], [0.0, 11.807, 0.0], [2.568, 3.567, 37.715]], "species": ["Ga", "Ga", "Ga", "Ga", "Ga", "Ga", "Ga", "Ga", "Ga", "Ga", "Ga", "Ga", "Ni", "Ni", "Ni", "Sc", "Sc", "Sc", "Sc", "Sc", "Sc", "P", "P", "P", "Ni", "P", "Ni", "In", "P", "P", "In", "P", "In", "P", "In", "In", "In", "P", "P", "In", "In", "P", "In", "P", "In", "In", "In", "In", "P", "P", "P", "P", "In", "In", "In", "In", "P", "P", "P", "P", "In", "In", "In", "In", "P", "P", "P", "P", "In", "In", "In", "In", "P", "P", "P", "P", "In", "In", "In", "In", "P", "P", "P", "P", "In", "In", "In", "In", "P", "P", "P", "P", "P", "In", "In", "In", "P", "In", "P", "P", "P", "In", "P", "In", "In", "P", "In", "P", "In", "In", "In", "In", "P", "P", "Sc", "P", "Sc", "P", "P", "In", "P", "P", "Sc", "Sc", "Sc", "Sc", "Sc", "Ni", "Ni", "Ni", "Ga", "Ga", "Ga", "Ga", "Ga", "Ga", "Ga", "Ga", "Ga", "Ga", "Ga", "Ga", "Ni", "Ni", "Ni", "Sc", "Sc", "Sc", "Sc", "Sc", "Sc", "Ni", "Ni", "Ni", "Ga", "Ga", "Ga", "Ga", "Ga", "Ga", "Ga", "Ga", "Ga", "Ga", "Ga", "Ga", "Ni", "Ni", "Ni", "Sc", "Sc", "Sc", "Sc", "Sc", "Sc", "Ni", "Ni", "Ni"], "cartesian_positions_angstrom": [[6.488, 8.344, -14.805], [3.147, 6.035, -14.701], [3.758, 0.556, -14.712], [0.384, 9.914, -14.714], [0.939, 4.444, -14.581], [5.95, 2.071, -14.524], [2.288, 8.265, -13.849], [1.919, 2.095, -13.799], [4.676, 9.859, -13.79], [7.943, 0.342, -13.636], [5.284, 4.347, -13.55], [7.398, 5.748, -13.581], [8.318, 7.957, -13.292], [5.522, 0.152, -13.143], [2.823, 4.255, -13.107], [2.285, 10.994, -12.562], [4.987, 7.187, -12.494], [7.903, 2.907, -12.305], [7.158, 9.89, -12.146], [4.133, 2.361, -11.94], [1.342, 6.253, -11.682], [2.945, 8.61, -11.574], [1.749, 1.512, -11.406], [3.78, 5.172, -11.364], [4.606, 10.103, -11.388], [7.303, 7.302, -11.367], [0.096, 0.144, -11.229], [5.959, 0.433, -10.692], [0.15, 4.532, -9.724], [8.338, 10.531, -9.559], [6.398, 3.014, -9.464], [4.16, 4.291, -9.401], [6.33, 8.828, -9.347], [4.211, 10.313, -9.219], [2.001, 2.898, -9.206], [2.001, 8.983, -9.172], [8.313, 5.776, -7.405], [6.285, 7.321, -7.322], [6.328, 1.584, -7.324], [4.16, 5.912, -7.316], [8.318, 11.794, -7.307], [2.021, 7.303, -7.289], [4.265, 0.079, -7.243], [2.092, 1.396, -7.218], [2.087, 2.952, -5.218], [2.087, 8.855, -5.218], [6.262, 2.952, -5.218], [6.262, 8.855, -5.218], [0.0, 10.331, -5.218], [0.0, 4.428, -5.218], [4.174, 10.331, -5.218], [4.174, 4.428, -5.218], [4.174, 5.904, -3.131], [4.174, 0.0, -3.131], [0.0, 5.904, -3.131], [0.0, 0.0, -3.131], [2.087, 1.476, -3.131], [2.087, 7.38, -3.131], [6.262, 1.476, -3.131], [6.262, 7.38, -3.131], [6.262, 8.855, -1.044], [6.262, 2.952, -1.044], [2.087, 8.855, -1.044], [2.087, 2.952, -1.044], [4.174, 4.428, -1.044], [4.174, 10.331, -1.044], [0.0, 4.428, -1.044], [0.0, 10.331, -1.044], [0.0, 0.0, 1.044], [0.0, 5.904, 1.044], [4.174, 0.0, 1.044], [4.174, 5.904, 1.044], [6.262, 7.38, 1.044], [6.262, 1.476, 1.044], [2.087, 7.38, 1.044], [2.087, 1.476, 1.044], [2.087, 2.952, 3.131], [2.087, 8.855, 3.131], [6.262, 2.952, 3.131], [6.262, 8.855, 3.131], [0.0, 10.331, 3.131], [0.0, 4.428, 3.131], [4.174, 10.331, 3.131], [4.174, 4.428, 3.131], [4.174, 5.904, 5.218], [4.174, 0.0, 5.218], [0.0, 5.904, 5.218], [0.0, 0.0, 5.218], [2.087, 1.476, 5.218], [2.087, 7.38, 5.218], [6.262, 1.476, 5.218], [6.262, 7.38, 5.218], [8.346, 4.361, 7.244], [2.027, 8.898, 7.267], [2.134, 2.967, 7.268], [6.275, 2.916, 7.294], [4.211, 4.435, 7.3], [6.243, 8.853, 7.336], [4.16, 10.356, 7.366], [8.313, 10.382, 7.363], [1.766, 7.187, 9.174], [4.066, 6.054, 9.246], [2.295, 1.526, 9.363], [0.13, 0.137, 9.406], [8.09, 5.553, 9.472], [6.389, 1.624, 9.482], [4.356, 11.783, 9.543], [6.219, 7.396, 9.523], [1.391, 8.459, 11.288], [5.631, 9.92, 11.341], [7.231, 3.307, 11.342], [1.988, 3.151, 11.329], [3.613, 5.187, 11.643], [0.617, 10.883, 11.71], [5.786, 7.049, 12.11], [3.62, 8.5, 12.508], [2.881, 11.395, 12.937], [5.128, 4.608, 13.13], [8.313, 7.254, 13.15], [0.06, 1.34, 13.394], [5.362, 11.313, 13.626], [2.69, 2.159, 13.641], [2.423, 6.347, 13.765], [7.685, 9.882, 13.795], [5.333, 2.108, 13.908], [7.315, 5.272, 14.621], [4.362, 9.126, 14.802], [3.703, 4.007, 14.879], [0.777, 8.036, 15.14], [6.656, 0.27, 15.218], [1.356, 3.936, 15.506], [1.822, 10.266, 15.529], [4.621, 6.279, 15.641], [6.782, 7.946, 15.75], [4.096, 0.015, 15.798], [7.544, 2.486, 15.797], [5.546, 3.862, 16.641], [2.708, 7.788, 16.66], [3.357, 2.329, 16.666], [0.112, 11.829, 16.721], [0.549, 6.247, 16.775], [6.152, 10.232, 16.82], [6.488, 6.037, 17.228], [3.723, 9.949, 17.304], [1.038, 2.222, 17.339], [3.074, 4.977, 17.702], [5.908, 1.141, 17.773], [0.351, 9.045, 17.729], [2.418, 0.125, 18.322], [5.106, 7.962, 18.358], [7.97, 4.071, 18.353], [7.297, 10.938, 18.849], [1.747, 6.96, 18.802], [4.551, 3.07, 18.808], [2.185, 2.853, 19.385], [4.91, 10.706, 19.372], [7.695, 6.803, 19.316], [8.294, 1.289, 19.368], [2.683, 9.136, 19.387], [5.496, 5.228, 19.375], [4.179, 1.198, 20.388], [6.945, 9.074, 20.384], [1.424, 5.132, 20.398], [6.393, 2.79, 20.4], [0.783, 10.606, 20.401], [3.597, 6.658, 20.443], [7.404, 4.98, 20.954], [1.81, 0.979, 20.9], [4.558, 8.838, 20.953], [3.905, 3.914, 21.458], [6.665, 11.782, 21.433], [1.112, 7.791, 21.412], [3.13, 10.716, 21.941], [6.091, 6.944, 21.994], [0.47, 2.958, 21.935], [8.106, 9.712, 22.531], [2.512, 5.806, 22.591], [5.339, 1.948, 22.478]]}, "structure_relaxed_in_r2scan": {"lattice_angstrom": [[8.349, 0.0, 0.0], [0.0, 11.807, 0.0], [2.588, 3.544, 37.744]], "species": ["Ga", "Ga", "Ga", "Ga", "Ga", "Ga", "Ga", "Ga", "Ga", "Ga", "Ga", "Ga", "Ni", "Ni", "Ni", "Sc", "Sc", "Sc", "Sc", "Sc", "Sc", "P", "P", "P", "Ni", "P", "Ni", "In", "P", "P", "In", "P", "In", "P", "In", "In", "In", "P", "P", "In", "In", "P", "In", "P", "In", "In", "In", "In", "P", "P", "P", "P", "In", "In", "In", "In", "P", "P", "P", "P", "In", "In", "In", "In", "P", "P", "P", "P", "In", "In", "In", "In", "P", "P", "P", "P", "In", "In", "In", "In", "P", "P", "P", "P", "In", "In", "In", "In", "P", "P", "P", "P", "P", "In", "In", "In", "P", "In", "P", "P", "P", "In", "P", "In", "In", "P", "In", "P", "In", "In", "In", "In", "P", "P", "Sc", "P", "Sc", "P", "P", "In", "P", "P", "Sc", "Sc", "Sc", "Sc", "Sc", "Ni", "Ni", "Ni", "Ga", "Ga", "Ga", "Ga", "Ga", "Ga", "Ga", "Ga", "Ga", "Ga", "Ga", "Ga", "Ni", "Ni", "Ni", "Sc", "Sc", "Sc", "Sc", "Sc", "Sc", "Ni", "Ni", "Ni", "Ga", "Ga", "Ga", "Ga", "Ga", "Ga", "Ga", "Ga", "Ga", "Ga", "Ga", "Ga", "Ni", "Ni", "Ni", "Sc", "Sc", "Sc", "Sc", "Sc", "Sc", "Ni", "Ni", "Ni"], "cartesian_positions_angstrom": [[6.452, 8.341, -14.821], [3.148, 6.069, -14.715], [3.745, 0.586, -14.737], [0.347, 9.933, -14.717], [0.954, 4.46, -14.613], [5.938, 2.071, -14.559], [2.234, 8.284, -13.843], [1.911, 2.131, -13.789], [4.676, 9.895, -13.826], [7.907, 0.343, -13.664], [5.317, 4.336, -13.567], [7.382, 5.751, -13.646], [8.266, 7.954, -13.291], [5.485, 0.179, -13.163], [2.874, 4.3, -13.143], [2.278, 11.027, -12.618], [4.932, 7.173, -12.538], [7.844, 2.913, -12.372], [7.09, 9.902, -12.171], [4.085, 2.441, -11.915], [1.283, 6.21, -11.73], [2.919, 8.634, -11.598], [1.71, 1.518, -11.412], [3.685, 5.254, -11.332], [4.546, 10.161, -11.397], [7.245, 7.342, -11.376], [0.082, 0.135, -11.217], [5.948, 0.481, -10.757], [0.159, 4.556, -9.712], [8.32, 10.547, -9.553], [6.42, 3.026, -9.505], [4.153, 4.284, -9.433], [6.37, 8.8, -9.32], [4.263, 10.302, -9.215], [1.994, 2.892, -9.228], [2.018, 9.029, -9.191], [8.334, 5.781, -7.407], [6.287, 7.303, -7.291], [6.338, 1.602, -7.335], [4.156, 5.895, -7.333], [8.32, 11.802, -7.308], [2.034, 7.32, -7.302], [4.295, 0.077, -7.249], [2.106, 1.394, -7.23], [2.087, 2.952, -5.218], [2.087, 8.855, -5.218], [6.262, 2.952, -5.218], [6.262, 8.855, -5.218], [0.0, 10.331, -5.218], [0.0, 4.428, -5.218], [4.174, 10.331, -5.218], [4.174, 4.428, -5.218], [4.174, 5.904, -3.131], [4.174, 0.0, -3.131], [0.0, 5.904, -3.131], [0.0, 0.0, -3.131], [2.087, 1.476, -3.131], [2.087, 7.38, -3.131], [6.262, 1.476, -3.131], [6.262, 7.38, -3.131], [6.262, 8.855, -1.044], [6.262, 2.952, -1.044], [2.087, 8.855, -1.044], [2.087, 2.952, -1.044], [4.174, 4.428, -1.044], [4.174, 10.331, -1.044], [0.0, 4.428, -1.044], [0.0, 10.331, -1.044], [0.0, 0.0, 1.044], [0.0, 5.904, 1.044], [4.174, 0.0, 1.044], [4.174, 5.904, 1.044], [6.262, 7.38, 1.044], [6.262, 1.476, 1.044], [2.087, 7.38, 1.044], [2.087, 1.476, 1.044], [2.087, 2.952, 3.131], [2.087, 8.855, 3.131], [6.262, 2.952, 3.131], [6.262, 8.855, 3.131], [0.0, 10.331, 3.131], [0.0, 4.428, 3.131], [4.174, 10.331, 3.131], [4.174, 4.428, 3.131], [4.174, 5.904, 5.218], [4.174, 0.0, 5.218], [0.0, 5.904, 5.218], [0.0, 0.0, 5.218], [2.087, 1.476, 5.218], [2.087, 7.38, 5.218], [6.262, 1.476, 5.218], [6.262, 7.38, 5.218], [8.36, 4.367, 7.236], [2.035, 8.896, 7.279], [2.154, 2.968, 7.293], [6.293, 2.914, 7.318], [4.223, 4.451, 7.316], [6.242, 8.851, 7.339], [4.171, 10.347, 7.342], [8.317, 10.379, 7.353], [1.75, 7.196, 9.183], [4.066, 6.083, 9.284], [2.367, 1.484, 9.357], [0.158, 0.178, 9.361], [8.054, 5.556, 9.488], [6.437, 1.665, 9.519], [4.448, 11.768, 9.524], [6.209, 7.439, 9.536], [1.345, 8.468, 11.303], [5.664, 9.912, 11.329], [7.342, 3.406, 11.388], [2.009, 3.044, 11.386], [3.571, 5.164, 11.675], [0.559, 10.9, 11.682], [5.796, 7.09, 12.156], [3.581, 8.549, 12.499], [2.859, 11.364, 12.94], [4.952, 4.828, 13.329], [8.308, 7.217, 13.151], [0.076, 1.37, 13.437], [5.336, 11.402, 13.587], [2.743, 2.112, 13.776], [2.435, 6.404, 13.753], [7.666, 9.901, 13.782], [5.378, 2.211, 13.759], [7.337, 5.176, 14.542], [4.381, 9.193, 14.776], [3.656, 3.994, 14.931], [0.755, 8.04, 15.12], [6.6, 0.308, 15.209], [1.342, 3.928, 15.527], [1.792, 10.261, 15.508], [4.645, 6.299, 15.621], [6.776, 7.949, 15.696], [4.085, 0.049, 15.784], [7.498, 2.508, 15.804], [5.526, 3.873, 16.654], [2.705, 7.789, 16.589], [3.342, 2.321, 16.707], [0.084, 11.834, 16.691], [0.527, 6.26, 16.743], [6.155, 10.231, 16.799], [6.488, 6.044, 17.189], [3.698, 9.961, 17.284], [1.017, 2.213, 17.321], [3.072, 4.994, 17.723], [5.896, 1.146, 17.775], [0.334, 9.046, 17.723], [2.401, 0.123, 18.304], [5.113, 7.966, 18.311], [7.955, 4.053, 18.34], [7.292, 10.918, 18.836], [1.763, 6.963, 18.767], [4.552, 3.069, 18.82], [2.183, 2.846, 19.389], [4.905, 10.699, 19.365], [7.702, 6.795, 19.311], [8.281, 1.258, 19.364], [2.677, 9.138, 19.388], [5.505, 5.229, 19.36], [4.169, 1.201, 20.38], [6.947, 9.06, 20.373], [1.428, 5.132, 20.36], [6.4, 2.774, 20.393], [0.775, 10.593, 20.397], [3.609, 6.665, 20.424], [7.406, 4.976, 20.957], [1.796, 0.968, 20.91], [4.561, 8.851, 20.966], [3.924, 3.913, 21.485], [6.647, 11.77, 21.452], [1.123, 7.775, 21.421], [3.138, 10.723, 21.946], [6.111, 6.935, 22.002], [0.48, 2.933, 21.917], [8.113, 9.683, 22.532], [2.536, 5.782, 22.582], [5.338, 1.935, 22.492]]}}], "notes_on_the_results": {"notes": ["in cells 1, 2 and 3 the two interfaces together are rich in the semiconductor's anions, as the search could choose among a face's endings and add atoms; a real contact with fewer to draw on could have another barrier", "at electron barriers under 0.09 eV the Fermi level is inside r²SCAN's own conduction band, whose electrons may hold the barrier up", "in 2 of its 3 cells the two crystals have mixed, so the interface isn't abrupt: the barrier there is that of the mixed layer found, and not of the contact's own crystal and face, and the interface energy includes the heat of that reaction, as far as this thin cell and short search let it go", "the search could add or remove atoms at the chemical potentials given, as if from a reservoir, and the interface energy includes what that gained; had the two crystals been their only source, with pure elements left over, the same cells would give 1.42 J/m², or less if those elements reacted in turn"]}, "run_times": ["structure search with the learned potential PET-MAD, 3 runs (168 to 178 atoms): 898 to 1,333 s each on 16 vCPUs (AMD EPYC).", "r²SCAN relaxation in our DFT code, 3 runs (168 to 178 atoms): 186 to 325 s each on 16 vCPUs (AMD EPYC).", "r²SCAN single point in our DFT code (168 atoms): 856 s on 60 vCPUs (Intel Xeon).", "r²SCAN single point in our DFT code (169 atoms): 268 s on 16 vCPUs (AMD EPYC).", "r²SCAN single point in our DFT code (178 atoms): 100 s on 60 vCPUs (AMD EPYC)."]}